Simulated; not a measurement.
{"step": "SiH2Cl* → SiHCl* + H*", "face": "IrSi(011)", "about": "Part of a network of reactions for the thermal atomic layer deposition of IrSi on itself. The slab was cut from the crystal at rev-vdW-DF2's lattice (a = 5.556, b = 3.295, c = 6.265 Å), and is 7.4 Å thick, with its lowest 50% of atoms held and Si outermost. In rev-vdW-DF2 it had the lowest surface energy, by only 1 to 3%, of 38 endings of 9 low-index faces that aren't polar, each in its smallest cell, at chemical potentials midway between those of the film's equilibria with its two neighbouring solids. In rev-vdW-DF2's tests of this slab with Cl, CO and an adatom, a finer k-mesh than the energies' moved an energy of adsorption by up to 0.03 eV (1.6%), and more held layers by 0.07 eV (4.1%), where the percentages are of those energies' mean size.", "method": "Plane-wave PAW DFT in our DFT code. rev-vdW-DF2 made the structures and vibrations, from starts that learned potentials proposed, and r²SCAN+rVV10, optB88-vdW and RPBE are single points on those structures. optB88-vdW is close kin to rev-vdW-DF2, so their agreement shows little, and RPBE has no dispersion, so it binds large fragments too weakly. A star marks what is adsorbed. Each fragment is alone in its cell on a clean face, where a film that grows is crowded and rough. Energies are electronic, with no zero-point energy unless they say so. The slab is Ir48Si48, with its lowest 48 atoms held, in a cell of 1.57 nm² by 22.5 Å, with a dipole correction. Its k-mesh is 2×2 shifted for structures and 2×2 shifted for energies, which are extrapolated from a Gaussian smearing of 0.2 eV. Each energy had a search for lower electronic states. rev-vdW-DF2's also tested for a magnet, and the other methods have spin only where it found one. Wavenumbers are with the slab held still, so by the reduced mass the stretch of a bond to one of its atoms is too low, by up to about half where that atom is much the lighter. Reactants and products are each at their lowest found, and apart, from runs that aren't among those timed here. Atoms count as bonded within 1.22 times the sum of their covalent radii plus 0.1 Å, and hollows of different stacking aren't told apart.", "search": "The learned potential PET-MAD began 18 scans and 40 guesses with the bonds half made, and refined the lowest, which it also tried at 24 other places. Another learned potential climbed from 32 copies of the lowest tops. DFT tried 3 of the lowest paths, and a lower one may exist. Moves between sites and conformers are taken to be faster than the step. One calculator jumped between all these structures, which is the likely cause of any warning on its trajectory's energy.", "known_errors": ["Against 15 barriers of small molecules on Ru, Rh, Ir and NiAl, derived from measurements (three are those of functionals that match molecular beams, one of them RPBE), the mean absolute error was 0.41 eV (46% of the mean size) in rev-vdW-DF2, 0.50 (55%) in r²SCAN+rVV10, 0.35 (39%) in optB88-vdW and 0.16 (18%) in RPBE. On average rev-vdW-DF2 put the 7 from the gas 0.56 eV (77%) too low, the 5 splittings on the surface 0.29 eV (31%) too low and the 3 recombinations 0.28 eV (22%) too high. In rev-vdW-DF2, 29 differences between them of over 0.2 eV (0.87 on average) were 58% off, and 86% had the right sign. So rev-vdW-DF2 missed our pass mark (0.2 eV and 25%, with differences under 50% off and 85% right in sign). RPBE met it. Trends between faces are barely tested. No measured case had a halogen, a precursor or a large ligand, or was on Mo or a silicide.", "A random 162 steps were searched again on PET-MAD alone, about three times as hard and from another seed. In rev-vdW-DF2 its top was over 0.1 eV lower (about 14% of a typical barrier) in 24, and that much higher in 11. Only 10 of the lower ones were converged saddles that lead to the products, and those were at most 0.5 eV lower.", "As a test of the program alone, VASP made r²SCAN+rVV10 single points on the same structures for 1099 steps of smaller fragments without spin. Its barriers differed from our DFT code's by a mean 0.004 eV (0.6% of their mean size), and by at most 0.03."], "outcome": "The top is a saddle that was converged on DFT's forces, with a negative curvature along its mode. DFT relaxations from its two sides gave the structures before and after it. Those could stop at 0.05 eV/Å, so either may be a shelf and no true minimum.", "top_above_the_reactants_eV": {"rev-vdW-DF2": 0.25, "r²SCAN+rVV10": 0.27, "optB88-vdW": 0.24, "RPBE": 0.22, "range": "0.05 eV, 20% of their mean size (0.03 eV without RPBE)"}, "reaction_energy_eV": {"rev-vdW-DF2": -0.24, "r²SCAN+rVV10": -0.36, "optB88-vdW": -0.22, "RPBE": -0.24, "range": "0.14 eV, 53% of their mean size (0.14 eV without RPBE)", "signs": "agree"}, "rates": {"about": "By transition-state theory, at kT/h over the highest in free energy of the top and the two sides, with no tunnelling, diffusion or count of equivalent paths. Where two fragments meet, a constant is per site, and is to be multiplied by both coverages. The adsorbate's atoms vibrate harmonically on a rigid slab, with imaginary modes and those under 50 cm⁻¹ raised to that, which understates the entropy of what is loosely bound.", "°C": [200, 300, 400], "forward": {"rev-vdW-DF2_zero_point_change_to_the_top_eV": -0.04, "rev-vdW-DF2_prefactor_over_the_top_at_300_°C_per_s": "1.6e+13", "log10_rate_constant_per_s": {"rev-vdW-DF2": [10.9, 11.4, 11.7], "r²SCAN+rVV10": [10.8, 11.2, 11.6], "optB88-vdW": [11.1, 11.5, 11.8], "RPBE": [11.3, 11.7, 11.9], "range": [0.5, 0.5, 0.3], "range_without_RPBE": [0.3, 0.3, 0.2]}}, "backward": {"rev-vdW-DF2_zero_point_change_to_the_top_eV": -0.04, "rev-vdW-DF2_prefactor_over_the_top_at_300_°C_per_s": "6.9e+12", "log10_rate_constant_per_s": {"rev-vdW-DF2": [8.0, 8.9, 9.5], "r²SCAN+rVV10": [6.6, 7.7, 8.5], "optB88-vdW": [8.4, 9.2, 9.8], "RPBE": [8.3, 9.1, 9.7], "range": [1.8, 1.5, 1.3], "range_without_RPBE": [1.8, 1.5, 1.3]}}}, "in_rev-vdW-DF2": {"apart": {"SiH2Cl*": "Si to 2 Ir; H to 1 Ir; Cl to 1 Si", "H*": "H to 1 Ir", "SiHCl*": "Si to 2 Ir"}, "along_the_path": {"before": {"eV_against_the_top_on_the_structures_mesh": -0.17, "parting_Si1–H2_Å": 1.86, "bonded": "Si to 2 Ir; H to 1 Ir"}, "top": {"eV_against_the_top_on_the_structures_mesh": 0.0, "parting_Si1–H2_Å": 2.3, "bonded": "Si to 2 Ir; H to 1 Ir"}, "after": {"eV_against_the_top_on_the_structures_mesh": -0.52, "parting_Si1–H2_Å": 3.47, "bonded": "Si to 2 Ir; H to 1 Ir"}}, "at_the_top": {"bonds_to_the_slab_Å": {"Si1–Ir(s)": [2.34, 2.38], "H2–Ir(s)": [1.68]}, "own_bonds_Å": {"Si1–H3": 1.5, "Si1–Cl4": 2.09}, "bader_charge_e": 0.63, "bader_charges_e": {"Si1": 2.1, "H2": -0.09, "H3": -0.64, "Cl4": -0.75}, "work_function_eV": {"clean": 4.95, "with_it": 4.98}, "d_band_centre_of_the_bonded_atoms_when_clean_eV": -2.11, "largest_move_of_a_slab_atom_Å": 0.36, "wavenumbers_cm-1": "359i 43 70 149 261 335 442 516 607 802 1718 2117", "structure_Å": "Si1 0.00 0.00 1.42; H2 -2.11 -0.69 0.81; H3 -0.30 -1.07 2.42; Cl4 0.80 1.51 2.62; Ir(s) 1.01 -0.47 -0.64; Ir(s) -1.62 0.52 -0.25"}}, "run_times": ["a search for a fragment's poses with the learned potential PET-MAD (100 atoms): 178 s on 16 vCPUs (AMD EPYC).", "a search for a step's saddles with the learned potential PET-MAD (100 atoms): 697 s on 16 vCPUs (AMD EPYC).", "rev-vdW-DF2 search for a saddle and its ends in our DFT code, with the learned potential PET-MAD choosing the steps, 2 runs (100 atoms): 1,093 to 5,202 s each on 16 vCPUs (Intel Xeon).", "rev-vdW-DF2 relaxation of a slab in our DFT code (96 atoms): 55 s on 16 vCPUs (AMD EPYC).", "rev-vdW-DF2 single point on a slab in our DFT code, with a search for lower electronic states, 3 runs (96 to 100 atoms): 24 to 241 s each on 16 vCPUs (AMD EPYC).", "r²SCAN+rVV10 single point on a slab in our DFT code, with a search for lower electronic states, 2 runs (96 to 100 atoms): 126 to 165 s each on 16 vCPUs (AMD EPYC, Intel Xeon).", "optB88-vdW single point on a slab in our DFT code, with a search for lower electronic states, 2 runs (96 to 100 atoms): 24 to 47 s each on 16 vCPUs (AMD EPYC).", "RPBE single point on a slab in our DFT code, with a search for lower electronic states, 2 runs (96 to 100 atoms): 22 to 23 s each on 16 vCPUs (AMD EPYC).", "searches for saddles and their ends with a learned potential, and not DFT (100 atoms): 5 s on one shared H100.", "rev-vdW-DF2 force constants of an adsorbate by finite differences in our DFT code (100 atoms): 372 s on 16 vCPUs (AMD EPYC)."]}